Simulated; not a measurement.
{"formula": "CaHfGeO5", "space_group": "C2/c", "property": "large polarons", "method": {"name": "r²SCAN, by Fröhlich's model and Feynman's solution of it, from the band masses, the Born charges and the vibrations at Γ", "program": "dft", "known_error": "In our tests on six simple semiconductors and halides, the electrons' coupling lay within 20% of the value that follows from measurements in five (listed by Devreese, arXiv:cond-mat/0004497) and was half of it in CuCl (whose measured phonon we took from memory), and holes, edges of d or f bands and compounds of Pb, Bi or Po weren't tested."}, "notes": ["Spin–orbit coupling is left out. Where an edge is made of the levels of Hf, other than s levels, it can change that carrier's mass severalfold, and the other values change with the mass.", "Masses are in electron masses, at the polar phonons' energy from each band edge, and α is the Fröhlich coupling. The model leaves out short-range forces, which can trap a carrier whatever its α.", "Here k is in the reciprocal vectors of the cell that is given.", "The remaining notes are on the crystal's structure and ground state.", "The gap in r²SCAN is typically 20 to 30% too narrow, by our tests."], "caution": "Some of these results are doubtful; see the notes after them.", "values": {"electron_frohlich_coupling": 2.61, "electron_polaron_binding_meV": 151, "electron_polaron_mass_m_e": 0.78, "hole_frohlich_coupling": 4.84, "hole_polaron_binding_meV": 307, "hole_polaron_mass_m_e": null, "mean_longitudinal_polar_phonon_meV": 56}, "structure": {"cell": {"a": 6.829, "b": 9.104, "c": 7.44, "beta": 113.41}, "sites": [["Ca", "4e", 0, 0.3295, 0.25], ["Hf", "4a", 0, 0, 0], ["Ge", "4e", 0, 0.6788, 0.25], ["O", "4e", 0, 0.0838, 0.25], ["O", "8f", 0.1112, 0.2104, 0.6212], ["O", "8f", 0.1796, 0.4425, 0.9179]], "relaxed_in": "r²SCAN", "starting_structure": "a calculated one from the Alexandria database"}, "ground_state": {"method": "r²SCAN", "program": "dft", "energy_above_hull_meV_per_atom": 0, "magnetic_order": "none"}, "notes_on_the_results": {"notes": ["ε∞ is 3.53 and ε₀ is 21.5, and 1/ε∞ − 1/ε₀, as a mean over directions, is 0.231. The longitudinal polar modes that screen most lie between 19 and 104 meV. One mean stands for them only roughly.", "Electrons, at Γ: the conductivity mass is 0.46, and α uses ⟨√m⟩² = 0.45. Summed over the polar modes, α is 2.61, and with a mean phonon of 56 meV the length √(ħ/2mω) is 12.3 Å. The polaron is bound by 151 meV, and its mass is 0.78.", "Holes, at Γ: the conductivity mass is 1.2, and α uses ⟨√m⟩² = 1.8. Summed over the polar modes, α is 4.84, and with a mean phonon of 59 meV the length √(ħ/2mω) is 6.0 Å. The polaron is bound by 307 meV, and its mass is 12. With the band's anisotropy, the coupling adds to the polaron's mass, to first order, as α = 8.76 would in a round band. By direction and band, the masses run from about 0.34 to 9.5 or more, so one mass stands for them only roughly. The polaron's mass counts as no value, since at so strong a coupling it rises steeply with any error in α, and the carrier may trap itself. Another valley at a point near k = (0.35, 0, −0.34), 0.10 eV further from the gap, is left out.", "Each band within 0.12 eV of an edge is calculated out to 0.4 Å⁻¹ from it, and interpolated smoothly between the calculated directions. The conductivity mass is from the carriers' mean squared speed in those bands, by Boltzmann's weights. Their kT is set to two fifths of the phonons' energy, so that a parabolic band's current would be carried at that energy.", "For the coupling and the range of masses, a band is taken as a parabola in each direction, which understates α and the polaron's mass where it flattens further out. Where it doesn't reach the phonons' energy, the parabola is fitted where it comes nearest to that, and is rough. In the coupling, a split-off band counts by its Boltzmann factor at 300 K, or is left out if it's over 0.04 eV away and flat in some direction. A polaron's mass is the conductivity mass times the factor that Feynman's whole solution gives for the ellipsoid that best fits its band.", "The lowest vibration at Γ, at 10i cm⁻¹, is too near zero to tell whether the crystal would distort."]}, "run_times": {"this_property": ["r²SCAN DFPT Γ-point phonons, permittivity and Born charges with their ground state (16 atoms, 45 k-points, further k-points of its own for the field's response): 36 s on 16 vCPUs (AMD EPYC).", "r²SCAN single point with band energies (16 atoms, 45 k-points, bands at 105 k-points): 9 s on 16 vCPUs (AMD EPYC).", "r²SCAN single point with band energies, 3 runs (16 atoms, 45 k-points, bands at 10 k-points): 11 to 13 s each on 4 vCPUs (AMD EPYC), summing to 36 s.", "Together these used 14 vCPU-minutes."]}}